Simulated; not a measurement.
{"formula": "Ca2ScGaTe5", "space_group": "Cmc2_1", "property": "surface energy and band edges", "of": {"face": "(1 0 0)", "termination": "Ca2ScGaTe5, with Ca2ScGaTe5 at 2.09 Å beneath it as cut"}, "method": {"name": "r²SCAN+rVV10 on a slab", "program": "dft", "known_error": "In our r²SCAN tests on ten faces, ionisation energies were 0.8 eV too low on average and up to 1.7 (MgO and ZnO), and seven faces' affinities 0.4 eV off on average and up to 1.2; the surface energy is untested."}, "notes": ["The cut breaks 9.4 Ca–Te (3.18 to 3.56 Å), 3.1 Sc–Te (2.89 to 2.99 Å) and 1.6 Ga–Te (2.63 Å) bonds per nm², for the two new faces together.", "The slab is bare and stoichiometric. A learned potential (PET-OMat) chose its cut and starting positions, from which r²SCAN+rVV10 relaxed it, with its middle held. A reconstruction may have been missed.", "The remaining notes are on the crystal's structure and ground state.", "Without spin–orbit coupling, a narrow gap in r²SCAN+rVV10 of a compound of Sb, Te, Hg or Tl can be too wide as well as too narrow.", "With spin–orbit coupling a gap in r²SCAN+rVV10 is usually too narrow, so it needn't be nearer the real one than the gap without."], "caution": "Some of these results are doubtful; see the notes after them.", "values": {"surface_energy_J_per_m2": 0.73, "ionisation_energy_eV": 4.99, "electron_affinity_eV": 4.03, "gap_at_face_eV": 0.95, "tensile_surface_stress_averaged_over_directions_N_per_m": 0.1, "outer_atoms_move_out_from_slab_middle_A": {"Te": {"least": 0.0, "greatest": 0.37}, "Ca": -0.38, "Sc": -0.52, "Ga": -0.37}}, "structure": {"cell": {"a": 4.19, "b": 19.127, "c": 13.39}, "sites": [["Ca", "4a", 0, 0.119, 0], ["Ca", "4a", 0, 0.1279, 0.3561], ["Sc", "4a", 0, 0.2056, 0.6529], ["Ga", "4a", 0, 0.4397, 0.2441], ["Te", "4a", 0, 0.0466, 0.6273], ["Te", "4a", 0, 0.2903, 0.004], ["Te", "4a", 0, 0.3091, 0.3107], ["Te", "4a", 0, 0.3553, 0.6746], ["Te", "4a", 0, 0.4971, 0.9115]], "relaxed_in": "r²SCAN+rVV10", "starting_structure": "a calculated one from the Alexandria database", "slab": {"atoms": 144, "thickness_A": 16.8, "surface_cell": {"a": 13.39, "b": 19.13, "gamma": 90.0}}}, "ground_state": {"method": "r²SCAN+rVV10", "program": "dft", "energy_above_hull_meV_per_atom": 53, "magnetic_order": "none"}, "notes_on_the_results": {"notes": ["HSE06 wasn't run on this slab, and so gives no band edges, but it gives the crystal a gap of 1.29 eV.", "The values leave out spin–orbit coupling, which takes the crystal's gap from 0.95 to 0.72 eV, and can move both band edges.", "Another cut of this face, which the learned potential puts about as low or lower, wasn't calculated to the end or failed a check."]}, "run_times": {"this_property": ["The learned potential PET-OMat, first guess at the structure, which DFT may not use (18 atoms): 12 s on 4 vCPUs (AMD EPYC).", "The learned potential PET-OMat, screening and relaxations of candidate slabs, 4 runs (at most 128 atoms): from 38 s (1 face) to 6.0 min (15 faces) on 16 vCPUs (AMD EPYC), summing to 11 min.", "r²SCAN+rVV10 relaxation in a fixed cell, 9 runs (cell with vacuum): from 36 s (36 atoms, 12 k-points, 7 steps) to 8.2 min (90 atoms, 4 k-points, 6 steps) on 16 vCPUs, summing to 25 min.", "r²SCAN+rVV10 single point, 25 runs: from 10 s (18 atoms, 63 k-points) to 4.0 min (36 atoms, 78 k-points, cell with vacuum) on 16 vCPUs, summing to 38 min.", "r²SCAN+rVV10 single point with band energies, 5 runs: from 8 s (18 atoms, 60 k-points, bands at 1 k-point) to 26 min (144 atoms, 6 k-points, bands at 9 k-points, cell with vacuum) on 16 vCPUs, summing to 44 min.", "r²SCAN+rVV10 single point with band energies (18 atoms, 40 k-points, bands at 1 k-point): 79 s on 4 vCPUs (Intel Xeon).", "HSE06 single point (18 atoms, 40 k-points): 83 s on 32 vCPUs (Intel Xeon).", "HSE06 single point, 2 runs (36 atoms, 8 k-points, cell with vacuum): 1.9 to 5.2 min each on 16 vCPUs (Intel Xeon).", "Together these used 34 vCPU-hours.", "These runs were for 8 cuts of its faces together."]}}